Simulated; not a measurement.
{"formula": "SrCO3", "space_group": "Pnma", "property": "the elastic constants, and the bulk, shear and Young's moduli", "method": {"name": "small strains, starting from the crystal as relaxed in r²SCAN+D3", "program": "our DFT code", "run_in": "r²SCAN+D3", "as_run": ["Our DFT code strained the relaxed crystal, in r²SCAN+D3."], "by_quantity": ["bulk modulus: r²SCAN+D3, Hill's mean"], "in_general": "The cell is strained slightly along each independent direction, its atoms are relaxed, and the elastic constants are read from the stresses, in the ground state's own method and magnetic order. The moduli are Hill's means for a dense polycrystal at 0 K. They say how a perfect crystal gives at first, and nothing of when it yields or breaks. Our DFT code, VASP or ABINIT gives the forces and stresses, and our own scripts fit the constants to them. Outside our DFT code they also relax the atoms, and they correct VASP's stress for its cutoff."}, "notes": ["Our DFT code strained the relaxed crystal, in r²SCAN+D3."], "structure": {"cell": {"a": 5.944, "b": 5.102, "c": 8.404}, "sites": [["Sr", "4c", 0.2432, 0.25, 0.0837], ["C", "4c", 0.0884, 0.25, 0.7414], ["O", "4c", 0.0981, 0.25, 0.5887], ["O", "8d", 0.0888, 0.0317, 0.8184]], "relaxed_in": "r²SCAN+D3", "starting_structure": "a measured one from the Crystallography Open Database"}, "values": {"bulk_modulus_in_GPa": 67, "shear_modulus_in_GPa": 34, "Young's_modulus_in_GPa": 87}, "notes_on_the_results": {"notes": ["Elastic constants in GPa (atoms relaxed under strains of about 1%, x along a and y in the plane of a and b): C₁₁ = 78.7, C₁₂ = 35.9, C₁₃ = 47.5, C₂₂ = 162, C₂₃ = 59.5, C₃₃ = 112, C₄₄ = 40.3, C₅₅ = 37.2, C₆₆ = 29.2.", "A polycrystal, by Hill's mean: bulk modulus 67.5 GPa, shear modulus 34.0 GPa, Young's modulus 87.3 GPa, Poisson's ratio 0.28."]}, "run_times": {"this_calculation": ["Our DFT code, r²SCAN+D3 relaxation in a fixed cell for the elastic constants, 7 runs (20 atoms, 72 k-points): from 6 s (2 steps) to 64 s (7 steps) on 16 vCPUs, summing to 3.6 min."]}}